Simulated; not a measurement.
{"formula": "Cu3NbSe3S", "space_group": "R3m", "property": "dielectric response", "method": {"name": "r²SCAN perturbation theory, at 0 K", "program": "dft", "known_error": "In our tests against measurements, in r²SCAN, electronic permittivities over 5, in transition metals' compounds, were typically 16% too high (12 crystals), and static ones under 20 in those compounds were 13% off (10, mostly measured at room temperature)."}, "notes": ["Our six compounds of Cu had electronic permittivities 15 to 38% too high.", "The indices and the reflectance, at normal incidence, hold well below the gap and above the vibrations, and the polarisability is by Clausius and Mossotti's relation. A single permittivity is a mean over directions, and the single index and the reflectance follow from the mean electronic permittivity. The principal indices are listed lowest first, and the birefringence is their spread.", "Tensors have x along a and y in the plane of a and b, and a Born tensor is that of the atom at its site's listed position, with a row for each direction of the field.", "The listed frequencies are harmonic, at Γ and transverse, with each degenerate set given once. Stability away from Γ wasn't calculated.", "The static permittivity is for a cell that keeps its shape, so it leaves out any part from a piezoelectric strain.", "The remaining notes are on the crystal's structure and ground state.", "r²SCAN puts Cu's and Ag's filled d levels too high, so such a compound's gap is typically 0.6 to 1.1 eV too narrow, and can close."], "caution": "Some of these results are doubtful; see the notes after them.", "structure": {"cell": {"a": 7.883, "c": 9.884}, "sites": [["Cu", "9b", 0.1635, 0.8365, 0], ["Nb", "3a", 0, 0, 0.1702], ["Se", "9b", 0.1693, 0.8307, 0.2502], ["S", "3a", 0, 0, 0.9359]], "relaxed_in": "r²SCAN", "starting_structure": "a calculated one from the Open Quantum Materials Database"}, "values": {"static_permittivity": 7.04, "electronic_permittivity": 6.76, "ionic_permittivity": 0.28, "refractive_index": 2.6, "principal_refractive_indices": [2.581, 2.608, 2.608], "birefringence": 0.027, "reflectance_below_the_gap": 0.197, "electronic_polarisability_Å3_per_formula_unit": 27.8, "static_permittivity_tensor": [[7.06, 0, 0], [0, 7.06, 0], [0, 0, 6.98]], "electronic_permittivity_tensor": [[6.8, 0, 0], [0, 6.8, 0], [0, 0, 6.66]], "born_charges_e": [{"site": "Cu", "mean": 0.27, "tensor": [[0.17, 0.13, 0.08], [0.13, 0.33, -0.05], [0.13, -0.08, 0.33]]}, {"site": "Nb", "mean": 1.83, "tensor": [[1.77, 0, 0], [0, 1.77, 0], [0, 0, 1.94]]}, {"site": "Se", "mean": -0.65, "tensor": [[-1.1, 0.55, -0.36], [0.55, -0.47, 0.21], [-0.36, 0.21, -0.37]]}, {"site": "S", "mean": -0.71, "tensor": [[-0.17, 0, 0], [0, -0.17, 0], [0, 0, -1.8]]}], "infrared_active_frequencies_cm-1": [81, 130, 136, 150, 159, 163, 178, 179, 260, 265, 322, 416], "permittivity_that_each_adds": [0.0, 0.0, 0.0, 0.02, 0.0, 0.0, 0.02, 0.01, 0.0, 0.01, 0.14, 0.08], "other_optical_frequencies_cm-1": [78, 166], "highest_polar_longitudinal_frequency_cm-1": 423}, "ground_state": {"method": "r²SCAN", "program": "dft", "energy_above_hull_meV_per_atom": 0, "magnetic_order": "none"}, "notes_on_the_results": {"notes": ["The k-mesh may be coarse for the vibrations. It wasn't refined further, since a small error in their forces would change the static permittivity by under 4%.", "Of the 0.28 that the ions add to the mean permittivity, 0.14 comes from the vibration at 322 cm⁻¹ (kinetic energy 56% Nb and 37% Se) and 0.08 from that at 416 cm⁻¹ (72% S and 26% Nb). The polar vibrations' mean frequency, weighted by what each adds and taken over inverse squares, is 271 cm⁻¹. That leaves out those under 150 cm⁻¹, which together add only 0.01.", "The lowest optical vibration's kinetic energy is 62% Cu and 38% Se, and the highest one's 72% S and 26% Nb."]}, "run_times": {"this_property": ["r²SCAN DFPT Γ-point phonons, permittivity and Born charges with their ground state (8 atoms, 108 k-points, further k-points of its own for the field's response): 30 s on 16 vCPUs (AMD EPYC)."]}}